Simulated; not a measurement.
{"formula": "ScZr2B6", "space_group": "P6/mmm", "property": "electric field gradients and quadrupole couplings", "method": {"name": "r²SCAN", "program": "dft", "known_error": "In our tests on 74 crystals, 83 quadrupole couplings of various elements lay typically 10% from the measured ones, and within 25% four times in five, though small ones can be far off."}, "notes": ["The gradients are for atoms at rest. Vzz is the tensor's principal value of largest size. A coupling is the size of eQVzz/h, for the isotope's tabulated quadrupole moment Q (Stone, IAEA, INDC(NDS)-0833, 2021)."], "caution": "Some of these results are doubtful; see the notes after them.", "structure": {"cell": {"a": 5.471, "c": 3.54}, "sites": [["Sc", "1a", 0, 0, 0], ["Zr", "2c", "1/3", "2/3", 0], ["B", "6k", 0.3322, 0, 0.5]], "relaxed_in": "r²SCAN", "starting_structure": "a calculated one from the Alexandria database"}, "values": {"sites": {"Sc": {"Vzz_1e21_V_per_m2": 1.34, "asymmetry": 0.0, "isotope": "45Sc", "quadrupole_coupling_size_MHz": 7.14, "highest_NQR_line_MHz": 1.53}, "Zr": {"Vzz_1e21_V_per_m2": 4.12, "asymmetry": 0.0, "isotope": "91Zr", "quadrupole_coupling_size_MHz": 17.5, "highest_NQR_line_MHz": 5.25}, "B": {"Vzz_1e21_V_per_m2": 0.24, "asymmetry": 0.41, "Vzz_axis": "along c", "isotope": "11B", "quadrupole_coupling_size_MHz": 0.236, "highest_NQR_line_MHz": 0.121}}}, "ground_state": {"method": "r²SCAN", "program": "dft", "energy_above_hull_meV_per_atom": 0, "magnetic_order": "none"}, "notes_on_the_results": {"notes": ["By Löwdin's projections, B's p orbital along the axis of Vzz holds 0.91 electrons, and the two across it 0.85 each on average. These counts move charge from anions to cations, so they compare only between sites with like neighbours, and to about 0.03 electron. In our tests an imbalance of under 0.2 electron followed the gradient poorly.", "At Sc and Zr, a coarser mesh of k-points may change the gradient by up to a quarter, or by 0.04 × 10²¹ V/m² where it is small."]}, "run_times": {"this_property": ["r²SCAN single point with electric field gradients (9 atoms, 5,175 k-points): 7 s on 16 vCPUs (AMD EPYC).", "r²SCAN single point with electric field gradients (9 atoms, 2,592 k-points): 14 s on 4 vCPUs (AMD EPYC).", "r²SCAN single point (9 atoms, 1,134 k-points): 11 s on 4 vCPUs (AMD EPYC).", "Together these used 3.5 vCPU-minutes."]}}